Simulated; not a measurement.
{"formula": "C7H12N6", "space_group": "P-1", "property": "band gap under pressure", "method": {"name": "r²SCAN+rVV10, from cells of slightly less and more volume with the shape and atoms relaxed, at 0 K", "program": "dft", "known_error": "In our tests of r²SCAN on nine mostly stiff crystals without moments, the gap's dE/d ln V was on average 1.0 eV from the measured one and its dE/dP 7 meV per GPa, though a soft crystal's error per GPa can be many times that."}, "notes": ["Its molecules, chains or layers are only weakly bound to one another, so the modulus, and any slope per GPa, is rough.", "The remaining notes are on the crystal's structure and ground state.", "In a crystal of molecules, the gap in r²SCAN+rVV10 was typically 35 to 45% narrower than by G₀W₀ in our tests."], "caution": "Some of these results are doubtful; see the notes after them.", "values": {"gap_slope_with_pressure_meV_per_GPa": -70.5, "gap_slope_with_log_volume_eV": 1.23, "least_direct_gap_slope_with_log_volume_eV": 0.97, "hydrostatic_bulk_modulus_GPa": 17.5}, "structure": {"cell": {"a": 6.787, "b": 7.487, "c": 8.459, "alpha": 66.14, "beta": 86.87, "gamma": 87.77}, "sites": [["C", "2i", 0.0301, 0.2789, 0.3346], ["C", "2i", 0.0756, 0.2124, 0.5101], ["C", "2i", 0.1518, 0.6227, 0.7074], ["C", "2i", 0.1533, 0.2423, 0.2018], ["C", "2i", 0.2188, 0.6627, 0.4297], ["C", "2i", 0.2575, 0.0971, 0.5854], ["C", "2i", 0.3737, 0.2422, 0.1994], ["H", "2i", 0.0932, 0.1833, 0.8634], ["H", "2i", 0.1963, 0.5683, 0.8404], ["H", "2i", 0.2041, 0.64, 0.1138], ["H", "2i", 0.2234, 1.0018, 0.7203], ["H", "2i", 0.2691, 0.855, 0.0931], ["H", "2i", 0.3124, 0.009, 0.5163], ["H", "2i", 0.3102, 0.2213, 0.9363], ["H", "2i", 0.3756, 0.1947, 0.5816], ["H", "2i", 0.4337, 0.3414, 0.0726], ["H", "2i", 0.4299, 0.2856, 0.2958], ["H", "2i", 0.4351, 0.0978, 0.2179], ["H", "2i", 0.4775, 0.5616, 0.3513], ["N", "2i", 0.0475, 0.7559, 0.3747], ["N", "2i", 0.0613, 0.2096, 0.0865], ["N", "2i", 0.1727, 0.1631, 0.9683], ["N", "2i", 0.2771, 0.5925, 0.5946], ["N", "2i", 0.3169, 0.7124, 0.1353], ["N", "2i", 0.3489, 0.6398, 0.3125]], "relaxed_in": "r²SCAN+rVV10", "starting_structure": "a measured one from the Crystallography Open Database"}, "ground_state": {"method": "r²SCAN+rVV10", "program": "dft", "energy_above_hull_meV_per_atom": 202, "band_gap_eV": 2.64, "magnetic_order": "none"}, "notes_on_the_results": {"notes": ["With 2% less and more volume (steps of 0.02 in ln V), and the shape and atoms relaxed, the pressure changes by +0.38 and −0.32 GPa, which is a bulk modulus of 17.5 GPa. Each 1% of volume changes a by 0.23%, b by 0.55% and c by 0.12%, and the angles too.", "The r²SCAN+rVV10 gap changes by −25 meV when squeezed and by +24 meV when stretched, so dE/d ln V is 1.23 eV and dE/dP is −70.5 meV per GPa.", "The least direct gap changes by −19 meV when squeezed and by +19 meV when stretched, so its dE/d ln V is 0.97 eV and its dE/dP is −55.6 meV per GPa.", "A slope of under 1 eV in the volume is within the method's error, so even its sign is unsure.", "The remaining notes are on the crystal's structure and ground state.", "Its volume ends 8% smaller than in the measured structure from which it began. The calculation leaves out thermal and zero-point expansion."]}, "run_times": {"this_property": ["r²SCAN+rVV10 relaxation in a fixed cell, 11 runs (50 atoms, 120 k-points): from 27 s (6 steps) to 2.3 min (12 steps) on 16 vCPUs, summing to 13 min.", "r²SCAN+rVV10 single point with band energies, 3 runs (50 atoms, bands at 78 k-points): from 16 s (30 k-points) to 24 s (24 k-points) on 16 vCPUs (Intel Xeon), summing to 64 s.", "Together these used 3.7 vCPU-hours."]}}